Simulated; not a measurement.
{"formula": "Sr2Si", "space_group": "Pnma", "property": "pair of antisites", "of": {"defect": "Si and Sr on each other's sites", "charge": 0}, "method": {"name": "r²SCAN supercell, relaxed in a fixed cell", "program": "dft", "known_error": "It wasn't checked against measurement; in our tests larger cells changed it by up to 0.52 eV, and may change it by more where the two atoms aren't neighbours or leave their sites."}, "notes": ["Only the neutral defect was calculated, though in a crystal with a gap a charged one may cost less.", "An element's sites are numbered in the order in which the structure lists them."], "values": {"energy_to_exchange_two_nearby_atoms_eV": null}, "structure": {"cell": {"a": 8.132, "b": 5.142, "c": 9.58}, "sites": [["Sr", "4c", 0.0187, 0.25, 0.1739], ["Sr", "4c", 0.1506, 0.25, 0.5785], ["Si", "4c", 0.2532, 0.25, 0.8985]], "relaxed_in": "r²SCAN", "starting_structure": "a measured one from the Crystallography Open Database"}, "ground_state": {"method": "r²SCAN", "program": "dft", "energy_above_hull_meV_per_atom": 0, "magnetic_order": "none"}, "notes_on_the_results": {"notes": ["Its energy isn't settled. A pair that lies 0.19 eV above the cheapest fails a check. Of the 48 atoms over 5.1 Å away, it moves 1 by more than the 0.5 Å that is allowed. The largest such move is Sr's 0.68 Å, so the supercell may be too small for it, or the crystal unstable. In a supercell of 72 atoms that repeats every 12.6 Å, the calculation gave 4.38 eV for the exchange of Si–Sr2 (3.18 Å). The cell's net moment changed by 2.00 μB. A lone swap's energy in this crystal may be very different, so nothing here counts as a value. Si–Sr1 (3.46 Å), Si–Sr2 (3.19 Å), Si–Sr1 (3.26 Å), Si–Sr2 (3.24 Å) and Si–Sr2 (4.91 Å) don't count, since on relaxing one of the two atoms goes back to its own site. But the exchange of Si–Sr1 (3.26 Å) then leaves another defect, with an atom of Si 2.7 Å from the nearest Si site. That takes only about 3.3 eV, on the relaxation's k-points and with no further check, so the crystal may disorder more easily than its swap suggests.", "The remaining notes are on the crystal's structure and ground state.", "At its size, the gap in r²SCAN is typically 20 to 40% too narrow, by our tests, and can be under half the real one."]}, "run_times": {"this_property": ["The learned potential PET-OMat, relaxations of a supercell with an antisite pair, 2 runs (72 atoms): 70 s (2 defect positions) and 76 s (5 defect positions) on 16 vCPUs (AMD EPYC).", "r²SCAN relaxation in a fixed cell, 16 runs (72 atoms, 4 k-points): from 38 s (4 steps) to 2.1 min (24 steps) on 16 vCPUs (AMD EPYC), summing to 25 min.", "r²SCAN single point, 26 runs (72 atoms, spin-polarised): from 44 s (4 k-points) to 4.5 min (16 k-points) on 16 vCPUs (AMD EPYC), summing to 41 min.", "r²SCAN single point (12 atoms, 24 k-points): 8 s on 4 vCPUs (AMD EPYC).", "r²SCAN single point (12 atoms, 96 k-points): 21 s on 4 vCPUs (AMD EPYC).", "Together these used 18 vCPU-hours.", "Its runs, timed or not, include those on the perfect crystal."]}}